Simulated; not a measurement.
{"formula": "CaLa2IrO6", "space_group": "P2_1/c", "property": "relaxed structure and formation energy", "method": {"name": "r²SCAN", "program": "Our DFT code, and our DFT code for spin–orbit coupling, in r²SCAN's locally collinear form", "known_error": "On oxides and halides in our tests, it missed measured formation enthalpies by 0.07 eV per atom and volumes by 1% on average. Its competing phases and elements may have used any of our builds. Put on one zero, their energies agreed within 0.13 meV per atom in nine of ten, but about one magnetic run in fifty ended in another state."}, "notes": ["A learned potential took the relaxation's first steps, and DFT finished it. No distortion of lower symmetry was looked for, except any that an order of spins or orbitals brings, so the crystal may be unstable against one.", "The values with spin–orbit coupling rest on a further run, with no atom moved and the spins started along c. All the others leave it out. In our tests on six compounds, our DFT code and VASP differed by 0.01 eV per atom on average in the coupling's effect on the formation energy.", "The hull is built from a list of measured and predicted phases of these elements, in the same method. Most of those were relaxed by a learned potential and then loosely by DFT, which in a few left the potential's cell as it was.", "In our tests the cohesive energies of 22 transition metals missed by 0.4 eV per atom on average, and a compound carries its elements' errors in proportion.", "A label such as O1 counts that element's sites, in the structure's order.", "The formation energy is relative to fcc Ca, double hcp La, fcc Ir and O₂ molecules.", "Our list of phases has no other structure of this formula, so none was compared.", "Its two gaps alone don't show whether spin–orbit coupling has inverted the bands.", "The magnetic orders were compared without spin–orbit coupling, which is strong on Ir, and can change which is lowest.", "r²SCAN can choose the wrong magnetic order, or give one to a crystal that really has none."], "caution": "Some of these results are doubtful; see the notes after them.", "structure": {"cell": {"a": 5.69, "b": 5.953, "c": 9.878, "beta": 124.78}, "sites": [["Ca", "2a", 0, 0, 0], ["La", "4e", 0.2688, 0.0598, 0.7485], ["Ir", "2d", 0.5, 0, 0.5], ["O", "4e", 0.1587, 0.0372, 0.2676], ["O", "4e", 0.2635, 0.6894, 0.0561], ["O", "4e", 0.3819, 0.2181, 0.0591]], "relaxed_in": "r²SCAN", "before_relaxation": {"source": "a calculated one from the Alexandria database", "space_group": "P2_1/c", "cell": {"a": 5.7, "b": 5.999, "c": 9.933, "beta": 124.25}, "sites": [["Ca", "2a", 0, 0, 0], ["La", "4e", 0.268, 0.0609, 0.7489], ["Ir", "2d", 0.5, 0, 0.5], ["O", "4e", 0.1524, 0.0453, 0.2672], ["O", "4e", 0.2647, 0.686, 0.0554], ["O", "4e", 0.3866, 0.2144, 0.0636]]}}, "values": {"formation_energy_eV_per_atom": -2.796, "energy_above_hull_meV_per_atom": 15, "cohesive_energy_eV_per_atom": 6.21, "band_gap_eV": 0.28, "gap_is_direct": false, "least_direct_gap_eV": 0.31, "density_g_per_cm3": 7.32, "volume_Å3_per_atom": 13.74, "magnetic_order": "ferromagnetic", "kind_of_order_is_decided_in_this_method": false, "net_moment_μB_per_formula_unit": 1.0, "formation_energy_with_spin_orbit_eV_per_atom": -2.817, "band_gap_with_spin_orbit_eV": 0.43, "dimensions_of_bonding": 3, "is_polar": false, "nearest_neighbours_Å": {"Ir–O": 2.0, "Ca–O": 2.24, "La–O": 2.4}, "neighbours": {"Ca": "6 O (2 at 2.24, 2 at 2.26 and 2 at 2.30 Å) [CaO₆ octahedron]", "La": "8 O at 2.40 to 2.91 Å [1 more O at 3.40 Å]", "Ir": "6 O (2 at 2.00, 2 at 2.01 and 2 at 2.06 Å) [IrO₆ octahedron]", "O1": "1 Ir at 2.00 Å, 1 Ca at 2.26 Å and 2 La at 2.41 and 2.51 Å", "O2": "1 Ir at 2.06 Å, 1 Ca at 2.24 Å and 3 La (1 at 2.40, 1 at 2.68 and 1 at 2.90 Å)", "O3": "1 Ir at 2.01 Å, 1 Ca at 2.30 Å and 3 La (1 at 2.45, 1 at 2.65 and 1 at 2.91 Å)"}, "shortest_distances_of_other_pairs_Å": {"Ca–La": 3.31, "La–Ir": 3.32, "La–La": 3.96}, "lowest_mixture_of_other_formulas": [{"formula": "La5Ir2O12", "space_group": "C2/m", "share_of_atoms": 0.76, "formation_energy_eV_per_atom": -2.809, "structure_is_from": "Alexandria"}, {"formula": "CaO", "space_group": "Fm-3m", "share_of_atoms": 0.171, "formation_energy_eV_per_atom": -3.219, "structure_is_from": "the Materials Project"}, {"formula": "Ca5Ir3O12", "space_group": "P-62m", "share_of_atoms": 0.057, "formation_energy_eV_per_atom": -2.159, "structure_is_from": "OQMD"}, {"formula": "Ir", "share_of_atoms": 0.011}], "energy_above_that_mixture_meV_per_atom": 15}, "notes_on_the_results": {"notes": ["Through its 6 O, Ca shares faces with 2 La, edges with 4 La, and corners with 2 La and 6 Ir. Through its 8 O, La shares faces with 1 Ca and 1 Ir, edges with 2 Ca, 4 La and 2 Ir, and corners with 1 Ca, 6 La and 1 Ir. Through its 6 O, Ir shares faces with 2 La, edges with 4 La, and corners with 6 Ca and 2 La.", "The magnetic order is undecided, since the lowest states are too close to rank with confidence.", "The gap depends on the order: in r²SCAN and on the same k-points, another state, with opposed spins and no net moment, has a gap that is 0.06 eV wider.", "The band gap is indirect, from a point near k = (0.42, 0.4, −0.32) to a point near k = (0.5, 0.4, 0.01). Both edges of the gap belong to the minority spin. The least direct gap within one spin lies at a point near k = (0.5, 0.4, −0.93). Here k is in the reciprocal axes of the conventional cell.", "Without a U, the gap in r²SCAN of a compound with moments on an open d shell can be several times too narrow.", "Spin–orbit coupling takes its largest spin moment from 0.50 to 0.10 μB.", "The two runs' gaps are 0.43 eV with the coupling and 0.30 eV without it. The gap with the coupling is given as it stands, so its difference from the ground state's own gap includes the change of PAW data. With the coupling, single spins ended up to 57° from their starting order and axis, so its changes include that.", "With spin–orbit coupling, Ir's spin density can point many ways within each atom, and r²SCAN has no unique form for that. The run with it takes the locally collinear form, which follows the spin's direction at each point. The gap and Ir's spin can depend strongly on that choice, and on the code. The projected form, which is our DFT code's default and takes only the spin along one axis, tends to give narrower gaps, and the multicollinear form wider ones. None is known to be the most accurate. We haven't tested this form's energies or densities of states against another code."]}, "run_times": {"relaxation_and_ground_state": ["The learned potential PET-MAD, first guess at the structure, which DFT may not use (20 atoms): 17 s on 4 vCPUs (AMD EPYC).", "Our DFT code, r²SCAN single point, 2 runs (20 atoms): 14 s (72 k-points, light settings) and 32 s (36 k-points, spin-polarised) on 4 vCPUs (AMD EPYC).", "Our DFT code, r²SCAN single point, 17 runs (spin-polarised): from 10 s (20 atoms, 72 k-points, light settings) to 3.0 min (40 atoms, 96 k-points) on 16 vCPUs (AMD EPYC), summing to 10 min.", "Our DFT code, r²SCAN relaxation (20 atoms, 72 k-points, spin-polarised, 10 steps): 51 s on 16 vCPUs (AMD EPYC).", "Our DFT code, r²SCAN single point with band energies, 3 runs (20 atoms, 192 k-points, spin-polarised): from 45 s (bands at 15 k-points) to 2.4 min (bands at 50 k-points) on 16 vCPUs (AMD EPYC), summing to 4.0 min.", "Our DFT code, r²SCAN single point with band energies (20 atoms, 48 k-points, bands at 19 k-points, spin-polarised): 22 s on 16 vCPUs (Intel Xeon).", "Our DFT code, r²SCAN+SOC single point with band energies (20 atoms, 48 k-points, bands at 19 k-points, with a search for the band edges over many further k-points): 2.0 min on 16 vCPUs (Intel Xeon).", "Together these used 4.8 vCPU-hours."]}}